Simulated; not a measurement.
{"formula": "CsH2PO4", "space_group": "P2_1/m", "property": "the elastic constants, and the bulk, shear and Young's moduli, in HSE06", "method": {"name": "small strains in HSE06, starting from the crystal as relaxed in HSE06", "program": "dft", "run_in": "HSE06", "as_run": ["The DFT code strained the relaxed crystal in HSE06. Its stresses are corrected for a coarse k-mesh by runs of r²SCAN."], "by_quantity": ["bulk modulus: HSE06, Hill's mean"], "in_general": "The crystal is relaxed in HSE06, with D3 dispersion if its ground state is in HSE06+D3 or has layers, chains or molecules, and strained slightly along each independent direction, in its magnetic order. Each cell's atoms are relaxed on a coarse k-mesh, and r²SCAN's change of stress on a fine one corrects for that, except in magnetic, correlated or nearly gapless insulators. The moduli are Hill's means at 0 K. The DFT code relaxes the crystal and each strained cell's atoms, and gives the stresses. Our own scripts combine them and fit the constants.", "caveats": ["In the real crystal, the H of each of the shortest hydrogen bonds lies in one of two places at random. Here it lies midway between them."]}, "notes": ["The DFT code strained the relaxed crystal in HSE06. Its stresses are corrected for a coarse k-mesh by runs of r²SCAN."], "caution": "Some of these results are doubtful; see the notes after them.", "values": {"bulk_modulus_in_HSE06_in_GPa": 22, "shear_modulus_in_HSE06_in_GPa": 9, "Young's_modulus_in_HSE06_in_GPa": 24}, "structure": {"cell": {"a": 4.933, "b": 6.403, "c": 8.066, "beta": 109.23}, "sites": [["Cs", "2e", 0.4535, 0.25, 0.7322], ["H", "2a", 0, 0, 0], ["H", "2e", 0.6842, 0.25, 0.3438], ["P", "2e", 0.0365, 0.25, 0.2295], ["O", "2e", 0.3557, 0.25, 0.3184], ["O", "2e", 0.8984, 0.25, 0.3804], ["O", "4f", 0.0766, 0.5522, 0.8805]], "relaxed_in": "HSE06", "starting_structure": "a calculated one from the Materials Project"}, "notes_on_the_results": {"notes": ["Elastic constants in GPa (atoms relaxed under strains of about 1%, x along a and y in the plane of a and b): C₁₁ = 81.3, C₁₂ = 8.7, C₁₃ = 10.0, C₂₂ = 30.0, C₂₃ = 15.3, C₃₃ = 30.9, C₄₄ = 10.0, C₅₅ = 5.5, C₆₆ = 5.6, C₁₅ = 2.8, C₂₅ = 0.2, C₃₅ = 2.7, C₄₆ = −2.9.", "A polycrystal, by Hill's mean: bulk modulus 21.8 GPa, shear modulus 9.3 GPa, Young's modulus 24.4 GPa, Poisson's ratio 0.31. The crystal is so anisotropic that the mean is only a rough guide, since Reuss's and Voigt's bounds put the shear modulus between 7.2 and 11.4 GPa.", "Held at the hybrid's lattice and not its own, and with its atoms relaxed, r²SCAN gives a bulk modulus of 20.4 GPa and a shear modulus of 9.5 GPa."]}, "run_times": {"this_calculation": ["r²SCAN relaxation in a fixed cell for the elastic constants, 9 runs (16 atoms, 72 k-points): from 9 s (6 steps) to 33 s (7 steps) on 16 vCPUs, summing to 2.4 min.", "HSE06 relaxation in a fixed cell for the elastic constants, 8 runs (16 atoms, 16 k-points): from 9 s (4 steps) to 49 s (7 steps) on 16 vCPUs, summing to 2.9 min.", "r²SCAN single point for the elastic constants, 16 runs (16 atoms): from 4 s (16 k-points) to 8 s (72 k-points) on 4 vCPUs (AMD EPYC), summing to 93 s.", "Together these used 90 vCPU-minutes."]}}